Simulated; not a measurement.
{"formula": "SrCuTeF", "space_group": "P4/nmm", "property": "point defect", "of": {"defect": "N on Te's site"}, "method": {"name": "HSE06 supercell at one k-point, with the atoms held where r²SCAN left them after a search in PBEsol, and corrected for its size", "program": "VASP 6.6.1, with our DFT code for the band gap and the permittivities, and pydefect 0.10.1 for the correction", "known_error": "Only two deep acceptors' levels were checked, which were 0.06 and 0.13 eV deeper than measured."}, "notes": ["Charges from +1 to −1 were calculated, in a supercell of 48 atoms whose images lie 9.5 Å apart. There, at one mean-value k-point, away from Γ, VASP relaxed ten defect structures with PBEsol, and then, with r²SCAN, the best at each charge that the defect held. A relaxation stops, often at its first step in the second functional, once it is predicted to gain under 4 meV more in the first or 8 meV in the second, and that gain is counted. One that runs out of steps may have up to 50 meV left. The size correction (after Kumagai and Oba) uses a static permittivity of 12.1 to 13.1 by axis.", "Each charge's spin was chosen at a k-point that splits degenerate levels, and in PBEsol unless another came close there, so a higher one may be the true one. Only the nearest neighbours are listed, so longer bonds may be left out.", "The remaining notes are on the crystal's structure and ground state.", "r²SCAN puts Cu's and Ag's filled d levels too high, so such a compound's gap is typically 0.6 to 1.1 eV too narrow, and can close.", "With spin–orbit coupling a gap in r²SCAN is usually too narrow, so it needn't be nearer the real one than the gap without."], "caution": "Some of these results are doubtful; see the notes after them.", "values": {"host_band_gap_eV": 2.54, "stable_charges": [0, -1], "transition_levels": [{"charges": "0/-1", "above_valence_band_eV": 0.57, "below_conduction_band_eV": 1.98}]}, "structure": {"origin_choice": 2, "cell": {"a": 4.24, "c": 9.206}, "sites": [["Sr", "2c", 0.25, 0.25, 0.3542], ["Cu", "2a", 0.75, 0.25, 0], ["Te", "2c", 0.25, 0.25, 0.8262], ["F", "2b", 0.75, 0.25, 0.5]], "relaxed_in": "r²SCAN", "starting_structure": "a calculated one from the Materials Project"}, "ground_state": {"method": "r²SCAN", "program": "our DFT code", "energy_above_hull_meV_per_atom": 11, "magnetic_order": "none"}, "notes_on_the_results": {"notes": ["VASP then ran HSE06 on four of the defect's structures and on the perfect cell, with the atoms held. Those are the states that were stable in r²SCAN or might become so, and the hybrid hasn't tested any other charge. The valence-band top is the perfect cell's highest level, moved by r²SCAN's step from its k-point to the true top, and the gap of 2.5 eV is HSE06's by our DFT code. These values leave out spin–orbit coupling, which narrows the ground state's gap by 0.15 eV.", "A carrier is widely spread in the hybrid. In so small a cell its exchange with itself and the size correction then make its level too deep, so that isn't settled.", "A charge of +1 isn't counted, since its last carriers are probably the band's own, which only so small a cell holds near the defect.", "As the Fermi level rises through the gap, the defect's charge seems to go from +1 to 0, then −1. (+1/0) isn't settled, and came out 0.02 eV above the valence-band top and 2.52 eV below the conduction-band bottom. (0/−1) lies 0.57 eV above the valence-band top and 1.98 eV below the conduction-band bottom.", "Counting from the valence-band top, the study from r²SCAN's energies, in the same gap, has (0/−1) at 0.69 eV.", "At a charge of −1, it has 4 Cu at 1.94 to 2.06 Å and 4 Sr at 3.21 to 3.41 Å, where Te had 4 Cu at 2.66 Å and 4 Sr at 3.43 Å, and one Cu atom has moved 1.0 Å towards the defect's site. At a charge of 0, with one unpaired electron and 48% of the atoms' spin on one N, it has 4 Cu at 1.93 Å, where Te had 4 Cu at 2.66 Å and 4 Sr at 3.43 Å (of which 4 Sr are now 3.63 to 3.67 Å away), and lies 0.4 Å off the site. At a charge of +1, with two unpaired electrons and 31% of the atoms' spin on one N, it has 4 Cu at 1.93 to 1.96 Å, where Te had 4 Cu at 2.66 Å and 4 Sr at 3.43 Å (of which 4 Sr are now 3.67 to 3.72 Å away), and lies 0.5 Å off the site.", "At a charge of +1 a carrier has a wide orbital, which in so small a cell gains up to 0.13 eV too much by exchange with itself, so it may be bound that much less.", "HSE06 often makes so wide a gap too narrow, by a few tenths of an eV or, in the widest, by over 2 eV, so levels may lie further from one edge or both than is given, and one just inside the true gap may be missed."]}, "run_times": {"this_property": ["Our DFT code, r²SCAN single point (8 atoms, 64 k-points): 6 s on 4 vCPUs (AMD EPYC).", "Our DFT code, HSE06 single point (8 atoms, 64 k-points): 17 s on 16 vCPUs (AMD EPYC).", "Our DFT code, r²SCAN single point with band energies (8 atoms, 128 k-points, bands at 4 k-points): 9 s on 4 vCPUs (AMD EPYC).", "Our DFT code, r²SCAN DFPT Γ-point phonons, permittivity and Born charges with their ground state (8 atoms, 100 k-points, further k-points of its own for the field's response): 28 s on 16 vCPUs (AMD EPYC).", "pydefect, finite-size charge corrections, 17 runs: 2 to 4 s each on 4 vCPUs (AMD EPYC), summing to 44 s.", "Its runs, timed or not, include those on the perfect crystal, and the semilocal search for the defect's structures."]}}